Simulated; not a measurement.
{"formula": "Au2InGaO6", "space_group": "C2/c", "property": "electric field gradients and quadrupole couplings", "method": {"name": "r²SCAN", "program": "dft", "known_error": "These runs use's own PAW data, which differ from the ground state's."}, "notes": ["The gradients are for atoms at rest. Vzz is the tensor's principal value of largest size. A coupling is the size of eQVzz/h, for the isotope's tabulated quadrupole moment Q (Stone, IAEA, INDC(NDS)-0833, 2021). A site's number counts its element's sites in the structure's order.", "Spin–orbit coupling is left out, which can move the gradients at and beside Au and In. In our tests it moved some heavy elements' by next to nothing, and Bi's in Bi₂Se₃ by over half.", "The remaining notes are on the crystal's structure and ground state.", "The gap of an oxide of Zn, Cd, In or tetravalent Sn in r²SCAN is often half the real one."], "caution": "Some of these results are doubtful; see the notes after them.", "structure": {"cell": {"a": 11.947, "b": 7.263, "c": 5.69, "beta": 105.08}, "sites": [["Au", "8f", 0.2474, 0.1362, 0.2535], ["In", "4e", 0, 0.8486, 0.25], ["Ga", "4e", 0, 0.3897, 0.25], ["O", "8f", 0.0779, 0.1868, 0.1329], ["O", "8f", 0.0845, 0.4175, 0.6203], ["O", "8f", 0.1807, 0.1146, 0.7338]], "relaxed_in": "r²SCAN", "starting_structure": "a calculated one from the Alexandria database"}, "values": {"sites": {"Au": {"Vzz_1e21_V_per_m2": 9.35, "asymmetry": 0.52, "Vzz_axis": "at 53° to its shortest bond (to O)", "isotope": "197Au", "quadrupole_coupling_size_MHz": 124, "highest_NQR_line_MHz": 64.6}, "In": {"Vzz_1e21_V_per_m2": 17.5, "asymmetry": 0.41, "isotope": "115In", "quadrupole_coupling_size_MHz": 327, "highest_NQR_line_MHz": 53.8}, "Ga": {"Vzz_1e21_V_per_m2": 9.01, "asymmetry": 0.04, "isotope": "69Ga", "quadrupole_coupling_size_MHz": 37.3, "highest_NQR_line_MHz": 18.6}, "O1": {"Vzz_1e21_V_per_m2": -9.95, "asymmetry": 0.96, "isotope": "17O", "quadrupole_coupling_size_MHz": 6.16, "highest_NQR_line_MHz": 1.64}, "O2": {"Vzz_1e21_V_per_m2": 9.57, "asymmetry": 0.74, "isotope": "17O", "quadrupole_coupling_size_MHz": 5.92, "highest_NQR_line_MHz": 1.64}, "O3": {"Vzz_1e21_V_per_m2": -16.3, "asymmetry": 0.58, "isotope": "17O", "quadrupole_coupling_size_MHz": 10.1, "highest_NQR_line_MHz": 2.86}}}, "ground_state": {"method": "r²SCAN", "program": "dft", "energy_above_hull_meV_per_atom": 69, "magnetic_order": "none"}, "notes_on_the_results": {"notes": ["By Löwdin's projections in the DFT code, Au's d orbitals hold 8.99 electrons, and dxy + dx²−y² − (dxz + dyz)/2 − dz² is +0.23, with z along the axis of Vzz. These counts move charge from anions to cations, so they compare only between sites with like neighbours, and to about 0.03 electron. A positive imbalance makes Vzz more positive, but uneven p orbitals, which aren't counted, often outweigh it.", "The gradient at Au is less sure than the known error says. Those of linear gold(I) were 11 to 38% too small, and those of square-planar gold(III) up to 1.9 mm/s off, most of all where the measured one is near zero.", "Where the asymmetry is near 1, Vzz's sign and axis say little."]}, "run_times": {"this_property": ["r²SCAN single point with electric field gradients (20 atoms, 175 k-points): 44 s on 4 vCPUs (Intel Xeon).", "r²SCAN single point (20 atoms, 175 k-points): 14 s on 16 vCPUs (AMD EPYC).", "Together these used 6.7 vCPU-minutes."]}}